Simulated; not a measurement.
{"formula": "Ti3ScCo4Ge7", "space_group": "I4/mmm", "property": "random alloy", "of": {"alloy": "(Ti1-xScx)4Co4Ge7", "x": 0.25}, "method": {"name": "r²SCAN on a special quasirandom cell of 60 atoms, at 0 K and without the entropy of mixing", "program": "The DFT code, and icet 4.0 for the arrangement", "known_error": "We have no test on such alloys, and in our tests on eight alloys of two metals, the mixing energy missed the measured or fitted one by 17 meV per atom on average, and by 48 in Cu–Au."}, "notes": ["The cell holds only 4 Sc atoms, so it is a rough stand-in for a random alloy.", "Sc is spread evenly over 2 kinds of site, though real atoms may prefer one.", "r²SCAN puts the magnetic metals Cr, Fe and Co too low in energy beside many of their compounds, so one that has been made can seem unstable, most of all where that element is among its competing phases. In our tests, the formation energies of CoSb, Co₂P, Zr₂Co, HfCo₂, FeGe, FeSi and Cr₃Si lay about 0.1 to 0.2 eV per atom above measured ones, but those of Pt's alloys with Cr or Fe (CrPt₃, FePt, FePt₃ and Fe₃Pt) lay about as far below."], "structure": {"cell": {"a": 12.87, "c": 5.081}, "sites": [[{"Ti": 0.75, "Sc": 0.25}, "8h", 0.3616, 0.3616, 0], [{"Ti": 0.75, "Sc": 0.25}, "8i", 0.1934, 0, 0], ["Co", "16k", 0.1496, 0.6496, 0.25], ["Ge", "4e", 0, 0, 0.2512], ["Ge", "8h", 0.2041, 0.2041, 0], ["Ge", "8i", 0.4038, 0, 0], ["Ge", "8j", 0.2134, 0.5, 0]], "relaxed_in": "r²SCAN", "starting_structure": "one between the relaxed Ti4Co4Ge7 and Sc4Co4Ge7, both begun in the structure of Ti4Co4Ge7, which is a calculated one from the Materials Project"}, "values": {"mixing_energy_meV_per_atom": 3.1, "interaction_parameter_eV_per_shared_site": 0.061, "formation_energy_eV_per_atom": -0.471, "net_spin_moment_μB_per_atom": 0.0, "density_g_per_cm3": 7.36, "volume_Å3_per_atom": 14.03, "volume_above_vegards_law_percent": -0.2}, "ground_state": {"method": "r²SCAN", "program": "dft", "energy_above_hull_meV_per_atom": 15}, "notes_on_the_results": {"notes": ["Among measured and predicted phases the hull is of TiCoGe (Ima2), Sc4Co4Ge7 (I4/mmm) and Ge, and lies 12 meV per atom below the end members in this structure, from which the mixing energy is taken.", "The mixing energy takes the end members on the cell's own k-points, and would be 3.1 meV per atom with them on their usual meshes. In our tests on small cells of metals, the k-points left errors of up to 4 meV per atom in the mixing energy.", "The cell's spins were started in the antiferromagnetic order that was found for Sc4Co4Ge7. No other start was tried, so a lower state may exist, and a real alloy's spins may be disordered. The mixing energy is taken from each end member's own lowest state, which for Ti4Co4Ge7 has no moments.", "The cell ended with next to no moment.", "The structure is the supercell's average, in Ti4Co4Ge7's symmetry, and the atoms lie up to 0.08 Å from its sites. A learned potential took the relaxation's first steps, and DFT finished it.", "The formation energy is relative to hcp Sc (ferromagnetic in r²SCAN, unlike the real metal; the moments lower that metal by about 40 meV per Sc atom), ω-Ti (lower in r²SCAN than its usual form), ferromagnetic fcc Co (lower in r²SCAN than its usual form) and diamond Ge."]}, "run_times": {"this_property": ["The learned potential PET-OMat, first guess at the structure, which DFT may not use, 2 runs (30 atoms): 11 to 14 s each on 4 vCPUs (AMD EPYC).", "r²SCAN single point, 11 runs (30 atoms): from 37 s (24 k-points, spin-polarised) to 3.2 min (81 k-points, spin-polarised, light settings) on 4 vCPUs (Intel Xeon), summing to 14 min.", "r²SCAN single point, 2 runs (spin-polarised, light settings): 4 s (30 atoms, 81 k-points) and 4 s (60 atoms, 40 k-points) on one H100 GPU.", "r²SCAN relaxation (30 atoms, 80 k-points, 5 steps): 42 s on 4 vCPUs (AMD EPYC 9R45).", "r²SCAN single point with band energies (30 atoms, 135 k-points, bands at 82 k-points): 3 s on one H100 GPU.", "r²SCAN single point, 4 runs (30 atoms): from 25 s (80 k-points, light settings) to 41 s (24 k-points, spin-polarised) on 4 vCPUs (AMD EPYC), summing to 2.0 min.", "r²SCAN single point, 33 runs: from 16 s (30 atoms, 192 k-points) to 4.4 min (30 atoms, 224 k-points, spin-polarised) on 16 vCPUs (AMD EPYC), summing to 45 min.", "r²SCAN relaxation, 7 runs (spin-polarised): from 41 s (30 atoms, 81 k-points, 5 steps) to 25 min (60 atoms, 48 k-points, 5 steps) on 16 vCPUs (AMD EPYC), summing to 51 min.", "r²SCAN single point with band energies (30 atoms, 192 k-points, bands at 82 k-points, spin-polarised): 2.4 min on 16 vCPUs (AMD EPYC).", "The learned potential PET-OMat, relaxations of the shaken end members, with the choice of their supercell (60 atoms): 36 s on 4 vCPUs (AMD EPYC).", "icet and the learned potential PET-OMat, search for a special quasirandom structure, and its relaxation to start DFT from (60 atoms): 40 s on 4 vCPUs (AMD EPYC).", "Together these used 27 vCPU-hours and 12 s of an H100.", "Its runs, timed or not, include those on its pure end members."]}}